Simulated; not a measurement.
{"formula": "K2LiNp3S8", "space_group": "P1", "property": "effective masses", "method": {"name": "r²SCAN+rVV10 without spin–orbit coupling or phonons, as the bare bands' conductivity masses, averaged over each edge's carriers at 300 K", "program": "The DFT code and BoltzTraP2 26.3.1"}, "notes": ["A carrier's mass is the harmonic mean over directions.", "The distance to the next band is the least at one k-point, among the states within 0.1 eV of the edge.", "A density-of-states mass is that of one band with both spins which would hold as many carriers.", "The moments are held in their order, which a real crystal may have lost at 300 K. Another order, even of nearly the same energy, can halve or double a heavy mass.", "Values are capped at 50 mₑ. A heavier mass is only rough, and the interpolation's noise can make it far too light.", "In reality an actinide's 5f bands are much changed by spin–orbit coupling and by correlation, which are left out, so the figures for any edge that is made of them are only a rough guide.", "Coordinates of k are in the reciprocal axes of the conventional cell.", "The remaining notes are on the crystal's structure and ground state.", "A partly filled 5f shell has several states in r²SCAN, and a calculation can end in one that is up to 0.1 eV per atom above the lowest, with another gap and another ranking of the magnetic orders. An order of the 5f electrons can distort a crystal far more here than it really does: in our tests it strained a cubic one by 3.5%.", "The ground state's moments on neptunium are the spins alone, without the orbital moments that spin–orbit coupling brings. The real moments on neptunium, and their order, may be quite different, or they may vanish.", "r²SCAN puts the filled 5f levels of neptunium too high and the empty ones too low, so the real gap may be much wider than r²SCAN's.", "r²SCAN+rVV10 can choose the wrong magnetic order, or give one to a crystal that really has none."], "caution": "Some of these results are doubtful; see the notes after them.", "values": {"electron_mass_mₑ": 3.4, "electron_masses_by_direction_mₑ": {"along [110]": 1.4, "along [1−10]": 5.6, "normal to the ab plane": "over 50"}, "electron_density_of_states_mass_mₑ": 5.1, "effective_density_of_conduction_states_at_300_K_per_cm3": 2.9e+20, "conduction_bottom_at": "near k = (0.3, 0.3, −0.31)", "distance_to_the_next_conduction_band_of_its_spin_eV": 0.16, "distance_to_the_conduction_bottom_of_the_other_spin_eV": 1.08, "hole_mass_mₑ": 4.5, "hole_masses_by_direction_mₑ": {"along [110]": 3.0, "at 6° from [1−10]": 3.8, "at 6° from the normal to the ab plane": 14}, "hole_density_of_states_mass_mₑ": 2.5, "effective_density_of_valence_states_at_300_K_per_cm3": 9.7e+19, "valence_top_at": "zone-boundary point k = (0.5, −0.5, 0)", "distance_to_the_next_valence_band_of_its_spin_eV": 0.01, "distance_to_the_valence_top_of_the_other_spin_eV": 0.76}, "structure": {"cell": {"a": 7.955, "b": 7.962, "c": 8.722, "alpha": 94.12, "beta": 112.56, "gamma": 119.69}, "sites": [["K", "1a", 0, 0, 0], ["K", "1a", 0.2662, 0.6669, 0.9415], ["Li", "1a", 0.2934, 0.1796, 0.4862], ["Np", "1a", 0.2568, 0.6674, 0.4394], ["Np", "1a", 0.7578, 0.6676, 0.4346], ["Np", "1a", 0.7618, 0.1735, 0.4377], ["S", "1a", 0.1848, 0.8843, 0.6283], ["S", "1a", 0.201, 0.4036, 0.6165], ["S", "1a", 0.3217, 0.9368, 0.267], ["S", "1a", 0.3295, 0.4546, 0.2505], ["S", "1a", 0.7049, 0.9059, 0.6211], ["S", "1a", 0.7329, 0.431, 0.627], ["S", "1a", 0.7889, 0.9124, 0.2496], ["S", "1a", 0.8083, 0.4318, 0.2466]], "relaxed_in": "r²SCAN+rVV10", "starting_structure": "a calculated one from the Alexandria database"}, "ground_state": {"method": "r²SCAN+rVV10", "program": "dft", "energy_above_hull_meV_per_atom": 106, "magnetic_order": "ferromagnetic", "kind_of_order_is_decided_in_this_method": false}, "notes_on_the_results": {"notes": ["Electrons, whose edge lies at a point near k = (0.3, 0.3, −0.31): 1.41 mₑ along [110], 5.60 along [1−10] and 310 normal to the ab plane, with a harmonic mean of 3.37. Their density-of-states mass, that of one band with both spins which would hold as many carriers as all their valleys do, is 5.06 mₑ. At the edge's own wavevector, the next band of its spin lies 0.37 eV higher. Among the states within 0.1 eV of the edge, that vertical distance falls to about 0.16 eV. The other spin's edge lies about 1.08 eV higher.", "The gap of these bands, 0.59 eV, is well under HSE06's, 1.50, so their edges may be other states than the real ones, or have other shapes.", "The remaining notes are on the crystal's structure and ground state.", "The crystal's relaxation began in space group R3m with 14 atoms in the primitive cell, and didn't keep that symmetry.", "The magnetic order is undecided, since an order that lay near or below parallel spins in rougher runs has no final run on this structure.", "Relaxing the crystal in its magnetic order failed or led to another order, so its structure is not its own minimum."], "on_the_method": {"known_error": "We have no test on magnets or on bands as narrow as its electrons' and holes', whose masses depend strongly on the functional, and whose real carriers often hop as small polarons."}}, "run_times": {"this_property": ["r²SCAN+rVV10 single point with band energies, 6 runs (14 atoms, 100 k-points, spin-polarised): from 17 min (bands at 215 k-points) to 24 min (bands at 320 k-points) on 16 vCPUs (Intel Xeon), summing to 2.1 h.", "BoltzTraP2, band interpolation and Boltzmann transport (14 atoms, 10 bands, 557 irreducible k-points): 8 s on 4 vCPUs (AMD EPYC).", "Together these used 33 vCPU-hours."]}}